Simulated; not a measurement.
{"formula": "LiCrBr4", "space_group": "P2/m", "property": "relaxed structure and formation energy", "method": {"name": "r²SCAN+U+rVV10 (U = 1 eV on Cr)", "program": "dft", "known_error": "On oxides and halides with a U in our tests, it missed measured formation enthalpies by 0.03 eV per atom and volumes by 2% on average. Its competing phases and elements may have used any of our builds. Put on one zero, their energies agreed within 0.13 meV per atom in nine of ten, but about one magnetic run in fifty ended in another state."}, "notes": ["A learned potential took the relaxation's first steps, and DFT finished it. No distortion of lower symmetry was looked for, except any that an order of spins or orbitals brings, so the crystal may be unstable against one.", "The hull is built from a list of measured and predicted phases of these elements, in the same method. Most of those were relaxed by a learned potential and then loosely by DFT, which in a few left the potential's cell as it was.", "The energies of the metals with a U, and of O₂, F₂ and Cl₂, each have a shift that is fitted to measured formation enthalpies.", "A label such as Br1 counts that element's sites, in the structure's order.", "The formation energy is relative to bcc Li, Cr's fitted energy and solid Br₂.", "Our list of phases has no other structure of this formula, so none was compared.", "Its gap is called direct or indirect in the zone of the magnetic cell, which is twice as large as the crystal's primitive cell and folds its bands.", "In our tests on five chlorides and bromides, the gap in r²SCAN with a U was up to 1.5 eV too narrow.", "r²SCAN+U+rVV10 can choose the wrong magnetic order, or give one to a crystal that really has none."], "structure": {"cell": {"a": 6.07, "b": 3.701, "c": 6.519, "beta": 89.93}, "sites": [["Li", "1a", 0, 0, 0], ["Cr", "1f", 0, 0.5, 0.5], ["Br", "2m", 0.2369, 0, 0.3475], ["Br", "2n", 0.2382, 0.5, 0.8127]], "relaxed_in": "r²SCAN+U+rVV10 (U = 1 eV on Cr)", "before_relaxation": {"source": "a calculated one from the Alexandria database", "space_group": "P2/m", "cell": {"a": 6.661, "b": 3.74, "c": 6.674, "beta": 90.54}, "sites": [["Li", "1a", 0, 0, 0], ["Cr", "1f", 0, 0.5, 0.5], ["Br", "2m", 0.2175, 0, 0.3568], ["Br", "2n", 0.2132, 0.5, 0.8111]]}}, "values": {"formation_energy_eV_per_atom": -1.22, "energy_above_hull_meV_per_atom": 23, "band_gap_eV": 1.52, "gap_is_direct": false, "least_direct_gap_eV": 1.89, "density_g_per_cm3": 4.29, "volume_Å3_per_atom": 24.41, "magnetic_order": "antiferromagnetic", "kind_of_order_is_decided_in_this_method": true, "net_moment_μB_per_formula_unit": 0.0, "dimensions_of_bonding": 2, "is_polar": false, "nearest_neighbours_Å": {"Cr–Br": 2.5, "Li–Br": 2.65}, "neighbours": {"Li": "6 Br (4 at 2.65 and 2 at 2.68 Å) [LiBr₆ octahedron, angles 84 to 96°]", "Cr": "6 Br (2 at 2.50 and 4 at 2.54 Å) [CrBr₆ octahedron, angles 87 to 93°]", "Br1": "2 Cr at 2.54 Å and 1 Li at 2.68 Å", "Br2": "1 Cr at 2.50 Å and 2 Li at 2.65 Å"}, "shortest_distances_of_other_pairs_Å": {"Li–Li": 3.7, "Cr–Cr": 3.7, "Li–Cr": 3.75}, "lowest_mixture_of_other_formulas": [{"formula": "CrBr3", "space_group": "R-3", "share_of_atoms": 0.667, "formation_energy_eV_per_atom": -0.996, "structure_is_from": "the Materials Project"}, {"formula": "LiBr", "space_group": "Fm-3m", "share_of_atoms": 0.333, "formation_energy_eV_per_atom": -1.736, "structure_is_from": "the Materials Project"}], "energy_above_that_mixture_meV_per_atom": 23}, "notes_on_the_results": {"notes": ["Through its 6 Br, Li shares edges with 2 Li and 4 Cr. Through its 6 Br, Cr shares edges with 4 Li and 2 Cr.", "The strongest bonds, judged by their lengths, form layers, and the shortest contact between those is Br–Br at 3.76 Å.", "Occupations of the d shells' natural orbitals, out of 1 for each spin, with U = 1 eV on Cr: Cr, majority 0.99 × 3, 0.45, 0.40 and minority 0.26, 0.24, 0.08 × 2, 0.05."]}, "run_times": {"relaxation_and_ground_state": ["The learned potential PET-OMat, first guess at the structure, which DFT may not use (6 atoms): 20 s on 4 vCPUs (AMD EPYC).", "r²SCAN+U+rVV10 single point, 15 runs: from 8 s (6 atoms, 48 k-points, light settings) to 13 s (6 atoms, 128 k-points, spin-polarised, light settings) on 4 vCPUs, summing to 2.6 min.", "r²SCAN+U+rVV10 single point, 6 runs (spin-polarised, light settings): from 5 s (12 atoms, 4×4×4 k-mesh) to 10 s (24 atoms, 12 k-points) on 16 vCPUs, summing to 44 s.", "r²SCAN+U+rVV10 relaxation, 4 runs (spin-polarised): from 7 s (6 atoms, 60 k-points, 4 steps) to 13 s (12 atoms, 120 k-points, 2 steps) on 16 vCPUs (AMD EPYC), summing to 42 s.", "r²SCAN+U+rVV10 single point with band energies, 3 runs (12 atoms, 120 k-points, spin-polarised): from 13 s (bands at 84 k-points) to 14 s (bands at 15 k-points) on 16 vCPUs (AMD EPYC), summing to 40 s.", "Together these used 45 vCPU-minutes."]}}